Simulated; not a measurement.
{"formula": "TiTaPt2", "space_group": "Cmmm", "property": "relaxed structure and formation energy", "method": {"name": "r²SCAN", "program": "dft", "known_error": "On alloys and other crystals with few anions or none in our tests, it missed measured formation enthalpies by 0.05 eV per atom and volumes by 1.5% on average. Its competing phases and elements may have used any of our builds. Put on one zero, their energies agreed within 0.13 meV per atom in nine of ten, but about one magnetic run in fifty ended in another state."}, "notes": ["A learned potential took the relaxation's first steps, and DFT finished it. No distortion of lower symmetry was looked for, except any that an order of spins or orbitals brings, so the crystal may be unstable against one.", "The values with spin–orbit coupling rest on a further run, with no atom moved and the spins started along c. All the others leave it out.", "The hull is built from a list of measured and predicted phases of these elements, in the same method. Most of those were relaxed by a learned potential and then loosely by DFT, which in a few left the potential's cell as it was.", "In our tests the cohesive energies of 22 transition metals missed by 0.4 eV per atom on average, and a compound carries its elements' errors in proportion.", "The states at the Fermi level are averaged over about 0.1 eV.", "The formation energy is relative to ω-Ti (lower in r²SCAN than its usual form), bcc Ta and fcc Pt.", "Our list of phases has no other structure of this formula, so none was compared.", "r²SCAN can give a metal moments that are too large, or that the real one lacks, and can choose the wrong order."], "values": {"formation_energy_eV_per_atom": -0.829, "energy_above_hull_meV_per_atom": 19, "cohesive_energy_eV_per_atom": 6.83, "band_gap_eV": 0.0, "states_at_fermi_level_per_eV_per_atom": 0.5, "unenhanced_sommerfeld_coefficient_mJ_per_K2_per_mol_of_atoms": 1.17, "density_g_per_cm3": 16.3, "volume_Å3_per_atom": 15.76, "magnetic_order": "antiferromagnetic", "kind_of_order_is_decided_in_this_method": true, "net_moment_μB_per_formula_unit": 0.0, "formation_energy_with_spin_orbit_eV_per_atom": -0.826, "band_gap_with_spin_orbit_eV": 0.0, "states_at_fermi_level_with_spin_orbit_per_eV_per_atom": 0.49, "dimensions_of_bonding": 3, "is_polar": false, "nearest_neighbours_Å": {"Pt–Pt": 2.8, "Ti–Ta": 2.8}, "neighbours": {"Ti": "2 Ta at 2.80 Å, 2 Ti at 2.80 Å and 8 Pt at 2.82 Å [cuboctahedron]", "Ta": "2 Ti at 2.80 Å, 2 Ta at 2.80 Å and 8 Pt at 2.82 Å [cuboctahedron]", "Pt": "4 Pt at 2.80 Å, 4 Ti at 2.82 Å and 4 Ta at 2.82 Å [cuboctahedron]"}, "lowest_mixture_of_other_formulas": [{"formula": "TaPt", "space_group": "P4/mmm", "share_of_atoms": 0.5, "formation_energy_eV_per_atom": -0.69, "structure_is_by_analogy": true}, {"formula": "TiPt", "space_group": "P2_1/m", "share_of_atoms": 0.5, "formation_energy_eV_per_atom": -1.005, "structure_is_by_analogy": true}], "energy_above_that_mixture_meV_per_atom": 19}, "structure": {"cell": {"a": 5.607, "b": 8.02, "c": 2.804}, "sites": [["Ti", "2a", 0, 0, 0], ["Ta", "2b", 0.5, 0, 0], ["Pt", "4f", 0.25, 0.25, 0.5]], "relaxed_in": "r²SCAN", "before_relaxation": {"source": "a calculated one from the Alexandria database", "space_group": "Cmmm", "cell": {"a": 5.613, "b": 8.064, "c": 2.824}, "sites": [["Ti", "2a", 0, 0, 0], ["Ta", "2b", 0.5, 0, 0], ["Pt", "4f", 0.25, 0.25, 0.5]]}}, "run_times": {"relaxation_and_ground_state": ["The learned potential PET-MAD, first guess at the structure, which DFT may not use (4 atoms): 18 s on 4 vCPUs (Intel Xeon).", "r²SCAN single point, 10 runs: from 7 s (4 atoms, 128 k-points, spin-polarised) to 21 s (8 atoms, 270 k-points, spin-polarised, light settings) on 4 vCPUs (AMD EPYC), summing to 1.9 min.", "r²SCAN single point, 5 runs (spin-polarised): from 9 s (8 atoms, 320 k-points, light settings) to 23 s (8 atoms, 704 k-points) on 16 vCPUs, summing to 85 s.", "r²SCAN relaxation, 4 runs (spin-polarised): from 9 s (4 atoms, 600 k-points, 5 steps) to 29 s (8 atoms, 704 k-points, 4 steps) on 16 vCPUs (AMD EPYC), summing to 76 s.", "r²SCAN single point, 2 runs (8 atoms, 300 k-points, spin-polarised, light settings): 28 to 33 s each on 4 vCPUs (AMD EPYC).", "r²SCAN single point with band energies (8 atoms, 704 k-points, bands at 486 k-points, spin-polarised): 34 s on 16 vCPUs (AMD EPYC).", "r²SCAN single point with density of states (8 atoms, 150 k-points, 1,200-point k-mesh for the density of states, spin-polarised): 13 s on 16 vCPUs (AMD EPYC).", "r²SCAN+SOC single point with density of states (8 atoms, 150 k-points, 1,200-point k-mesh for the density of states): 46 s on 16 vCPUs (AMD EPYC).", "Together these used 81 vCPU-minutes."]}}